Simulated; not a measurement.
{"formula": "TbNiB4", "space_group": "I4/mmm", "property": "orbital make-up of the electronic states", "method": {"name": "r²SCAN, with Löwdin's projections of the states", "program": "our DFT code", "known_error": "In our tests on 61 crystals, our DFT code and VASP agreed within 0.05 eV on a centre and 1 point on a share nine times in ten, but another choice of orbitals often changes a share by 10 to 60% of itself, and typically moves a centre by 0.1 eV, or by 0.3 for an early metal's d and 0.7 for a metal's p."}, "notes": ["Our DFT code projects the states on free atoms' orbitals, made orthogonal by Löwdin's method, and our own script averages over energy, so counts and shares are approximate.", "A shell's centre is the mean energy of the middle 80% of its filled states, over all its element's atoms, and its marks are the means around their 10% and 90% points. Its count includes its share of the bonds, so a formally empty shell has one too.", "Energies are from the Fermi level, and states are counted down to −12 eV, or −17 for Tb 5d and B 2p. A shell may have gaps between its marks, so its centre is a mean and needn't be a level. Weight in a distant band can pull a mark far out, and the centre too.", "Densities of states are of both spins, and are converged to about 5%, except beside narrow peaks and in dips. Those at the Fermi level are averaged over about 0.1 eV, so beside a steep edge they take in its tail.", "The rest of the states lies in shells that aren't named, such as most elements' outer s, or in no orbital, as between the atoms. Most metals' empty p shells aren't projected on, so their neighbours' counts and shares take in part of that weight.", "The d shell of Tb is wide enough to take in part of the neighbours' states, so its weight in the filled states and at the Fermi level can be too high.", "The remaining notes are on the crystal's structure and ground state.", "Tb is calculated as trivalent, with its 4f electrons held in the core, so their moment and levels are left out. Its PAW file is pslibrary's, regenerated with an added f projector that was set by agreement with VASP."], "values": {"filled_shells": {"Tb 5d": {"electrons_per_atom": 2.0, "centre_eV": -4.06, "lower_mark_eV": -9.5, "upper_mark_eV": -0.8}, "Ni 3d": {"electrons_per_atom": 8.7, "centre_eV": -2.76, "lower_mark_eV": -4.5, "upper_mark_eV": -1.4}, "B 2p": {"electrons_per_atom": 2.5, "centre_eV": -4.92, "lower_mark_eV": -10.2, "upper_mark_eV": -1.6}}, "states_at_the_fermi_level_per_eV_per_atom": 0.28, "mean_states_per_eV_per_atom_in_ranges_from_the_fermi_level": {"−1.5 to 0 eV": 0.26, "−0.3 to 0 eV": 0.2, "0 to 0.3 eV": 0.35, "0 to 1.5 eV": 0.23}, "shares_at_the_fermi_level_percent": {"Ni 3d": 38, "B 2p": 33, "Tb 5d": 25, "the rest": 5}, "states_at_the_fermi_level_per_eV_per_atom_of_its_element": {"Tb 5d": 0.42, "Ni 3d": 0.64, "B 2p": 0.14}}, "structure": {"cell": {"a": 7.521, "c": 8.512}, "sites": [["Tb", "4d", 0, 0.5, 0.25], ["Tb", "4e", 0, 0, 0.2958], ["Ni", "8i", 0.2273, 0, 0], ["B", "16l", 0.2236, 0.388, 0], ["B", "16m", 0.2331, 0.2331, 0.1524]], "relaxed_in": "r²SCAN", "starting_structure": "a calculated one from the Materials Project"}, "ground_state": {"method": "r²SCAN", "program": "our DFT code", "energy_above_hull_meV_per_atom": 0, "magnetic_order_without_4f_moments": "none"}, "notes_on_the_results": {"notes": ["Within 1.5 eV of the Fermi level the density of states, per eV and atom and averaged over about 0.1 eV, is highest (0.45) at the lower end of that range. Within 1.5 eV of the Fermi level it is lowest (0.12) at +1.20 eV."]}, "run_times": {"this_property": ["Our DFT code, r²SCAN single point with density of states (24 atoms, 7×7×7 k-mesh, 13×13×13 k-mesh for the density of states): 52 s on 16 vCPUs (AMD EPYC)."]}}